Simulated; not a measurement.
{"formula": "VRhGa2", "space_group": "Fm-3m", "property": "Bader charges", "method": {"name": "r²SCAN, with Bader's analysis of the density", "program": "our DFT code", "known_error": "In our tests on over 100 crystals, our DFT code's and VASP's mean charges of an element differed by 0.01 e in the median, and by about 0.3 e at most, in perchlorates, where our DFT code's match a calculation with all the electrons."}, "notes": ["A Bader charge is not an oxidation state: in a salt it's usually smaller, and in an alloy it also counts how the atoms share the space.", "Our own script averages the atoms' charges, and gives any maximum of the density on a bond between two like atoms of a non-metal or metalloid to those atoms.", "Electrons between the atoms, as in an electride, count as an atom's unless the density has a maximum there.", "The remaining notes are on the crystal's structure and ground state.", "r²SCAN can give a metal moments that are too large, or that the real one lacks, and can choose the wrong order."], "structure": {"cell": {"a": 6.078}, "sites": [["V", "4a", 0, 0, 0], ["Rh", "4b", 0.5, 0.5, 0.5], ["Ga", "8c", 0.25, 0.25, 0.25]], "relaxed_in": "r²SCAN", "starting_structure": "a calculated one from the Alexandria database"}, "values": {"mean_charges_e": {"V": 0.87, "Rh": -1.08, "Ga": 0.1}, "mean_basin_volumes_Å3": {"V": 11.0, "Rh": 18.4, "Ga": 13.3}}, "ground_state": {"method": "r²SCAN", "program": "our DFT code", "energy_above_hull_meV_per_atom": 21, "magnetic_order": "ferromagnetic"}, "run_times": {"this_property": ["Our DFT code, r²SCAN single point with Bader charges (4 atoms, 16×16×16 k-mesh, spin-polarised): 44 s on 4 vCPUs (Intel Xeon)."]}}